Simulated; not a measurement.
{"material": "amorphous La₂Si₂O₇", "defect": "interstitial Cl", "method": "These results are calculated by density functional theory, in the hybrid HSE06 unless a key names another functional. The film is modelled by 6 periodic cells, with no surface, which were chosen from 8 for a low energy, a wide gap and few dangling bonds. First the learned potential PET-MAD-S 1.6 quenched them from the melt at about 70 K/ps, with springs to keep hot anions from pairing. r²SCAN then aged each by keeping whichever of over 100 local disturbances lowered it, and r²SCAN+rVV10 relaxed it to zero stress. Plain r²SCAN then relaxed its atoms once more. Each site is a random hollow of a cell. The film only relaxes about the defect, and isn't melted or annealed with it, so an impurity that was there during growth may be bonded otherwise. The search can move the defect by a bond or more, and to another place at each charge. Our plane-wave PAW DFT code relaxed each charge at fixed volume and spin, first in r²SCAN (500 eV) from distorted starts and from the neighbouring charges' structures, and then in HSE06 (450 eV) from the best of those, at Γ. Spin–orbit coupling and zero-point motion are left out. Charged cells have Kumagai and Oba's correction, and vertical levels that of Gake et al., both in our own code, with the film's dielectric constants from perturbation theory in r²SCAN, at Γ in one to three of its cells.", "known_error": "In our tests, mostly on vacancies, H and main-group guests in oxides and nitrides, a site's thermodynamic level in HSE06 moved by 0.05 eV in VASP at the same structures (root mean square), by 0.2 in a cell four times as large, and by 0.2 with 60% more starts, which moved a mean of six sites by 0.1. Most hardly moved, and a few by 1 eV or more. Those starts moved HSE06's vertical levels by 0.4 eV, and formation energies in both HSE06 and r²SCAN by 0.2, apart from two sites in Si₃N₄. Where we compared them, HSE06's gaps of such cells lay from about 1.5 eV under measured ones (SiO₂ and AlN) to about 1 over (Nb₂O₅), so whether a level near an edge is in a real film's gap isn't settled.", "check_against_measurements": "In HSE06, eleven vertical levels in amorphous oxides were 0.9 eV from measured absorption, photoemission and detrapping energies (root mean square), which misses our bar of 0.6, though an absorption also has the attraction that these leave out. The error in a change was 1.2 eV, against 2.1 for predicting none. HSE06's thermodynamic levels in two silicate glasses failed against redox potentials in melts: under 80% of pairs were in order, and changes were worse than predicting none. A melt compensates each charge and these cells don't, and the errors follow the defect's charge, by about 1 eV for each unit.", "definitions": "A level is the Fermi level at which two relaxed charges are equal in energy, whatever barrier lies between them. A vertical level keeps the atoms of its first charge, and has no attraction between electron and hole. Each method's edges are its own highest filled and lowest empty levels of the same cell with nothing added. They can be tail states, and they and the film's own traps can lie on the miscoordinated atoms that a fast quench leaves. U is the level at which a charge gains an electron less that at which it loses one. It is given only at sites where every carrier is on or beside the defect, so its mean needn't be the difference of the mean levels. A carrier counts as spread if under about half of it lies in a sphere of 15 atoms' volume. So small a cell can't hold a shallow, hydrogen-like state. A state with no unpaired electron is spin-restricted. Each method has its own state of each charge, which is the lowest that it found, except that one with a spread carrier has to be 0.7 eV lower to count, and one with a carrier trapped elsewhere 0.5 eV. Charges that weren't tried can be lower, as the film itself can trap further carriers. A bond is any contact within 0.45 Å of the covalent radii's sum that no third atom bridges at over 80°. Formation energies have the Fermi level at the method's own valence edge, and exchange atoms with Cl₂ molecules. They leave out what the glass itself gained, where undoing the defect shows a gain. An atom's spin or share is that in its Voronoi cell.", "charges_tried": ["+1", "0", "−1"], "site": "6 of 6", "place_angstrom": [2.95, 2.14, 6.78], "the_host_cells_atoms_by_number_of_bonds_in_r2scan": {"La": {"6": 3, "7": 9, "8": 8}, "O": {"2": 5, "3": 45, "4": 20}, "Si": {"4": 20}}, "structure_before_relaxing_made_from_the_r2scan_host": {"lattice_angstrom": [[11.977, -0.311, 0.285], [-0.309, 11.547, -0.32], [0.277, -0.315, 11.584]], "positions_angstrom": {"La1": [6.48, 7.74, 9.42], "La2": [6.66, 2.02, 5.07], "La3": [6.73, 9.96, 1.28], "La4": [5.47, 8.17, 4.59], "La5": [9.79, 0.38, -0.18], "La6": [0.75, 9.2, 0.28], "La7": [9.28, 1.43, 8.03], "La8": [9.36, 7.27, 3.29], "La9": [0.95, -0.21, 9.03], "La10": [10.35, 4.17, 1.32], "La11": [0.18, 10.12, 3.99], "La12": [3.38, 5.8, 7.99], "La13": [4.55, 1.27, 8.06], "La14": [1.19, 6.81, 2.99], "La15": [9.71, 8.81, 7.21], "La16": [10.14, 1.26, 3.69], "La17": [2.3, 3.26, 2.92], "La18": [10.43, 4.46, 5.61], "La19": [10.85, 5.68, 9.47], "La20": [4.13, 1.22, 0.53], "O21": [10.9, 0.72, 9.35], "O22": [4.3, 6.11, 5.93], "O23": [7.11, 6.42, 4.7], "O24": [6.88, 0.84, 7.22], "O25": [5.88, 3.31, 6.88], "O26": [1.76, 9.28, 9.64], "O27": [8.2, 0.31, 10.0], "O28": [4.76, 9.42, 2.6], "O29": [12.27, -0.19, 2.82], "O30": [6.24, 9.87, 10.7], "O31": [9.47, 3.77, 10.65], "O32": [1.03, 2.46, 6.84], "O33": [11.06, 7.54, 11.03], "O34": [10.6, 5.21, 3.43], "O35": [10.61, 9.65, 9.42], "O36": [6.36, 10.16, 8.28], "O37": [7.37, 7.7, 7.06], "O38": [9.0, 10.79, 2.36], "O39": [4.6, 4.47, 3.8], "O40": [3.07, 10.6, 7.9], "O41": [2.05, 1.42, 4.75], "O42": [12.03, 2.73, 4.66], "O43": [4.12, 8.09, 8.87], "O44": [1.0, 4.77, 1.53], "O45": [1.9, 1.77, 1.2], "O46": [6.54, 0.85, 1.4], "O47": [1.96, 8.95, 2.43], "O48": [4.11, 1.54, 3.18], "O49": [1.06, 5.03, 7.97], "O50": [8.48, 10.72, 6.93], "O51": [2.17, 5.01, 4.57], "O52": [11.52, 7.1, 7.72], "O53": [6.55, 3.22, 2.64], "O54": [7.26, 5.24, 10.86], "O55": [7.47, 9.0, 3.43], "O56": [11.27, 1.8, 1.48], "O57": [9.02, 2.71, 5.3], "O58": [3.42, 3.42, 8.47], "O59": [4.2, 3.59, 1.38], "O60": [4.5, 0.99, 5.71], "O61": [8.79, 9.69, -0.13], "O62": [8.8, 2.25, 1.72], "O63": [9.44, 6.7, 5.76], "O64": [9.03, 7.57, 9.39], "O65": [5.59, 0.6, 10.04], "O66": [7.43, 3.43, 8.99], "O67": [1.95, 6.67, 11.94], "O68": [12.51, -0.58, 11.76], "O69": [2.17, 8.09, 7.31], "O70": [0.2, 9.83, 6.65], "O71": [2.98, 1.52, 10.12], "O72": [0.68, 7.87, 5.06], "O73": [5.75, 5.52, 8.5], "O74": [10.85, 3.44, 7.93], "O75": [9.69, 9.52, 4.64], "O76": [3.6, 6.93, 3.56], "O77": [2.86, 10.77, 3.8], "O78": [0.92, 2.81, 9.33], "O79": [5.92, 5.64, 1.75], "O80": [5.99, 10.03, 5.71], "O81": [2.6, 4.29, 10.76], "O82": [3.07, 10.71, 0.98], "O83": [12.04, 4.78, 11.23], "O84": [7.89, 5.05, 6.98], "O85": [8.52, 6.01, 1.39], "O86": [11.41, 8.09, 2.69], "O87": [8.15, 0.09, 4.7], "O88": [11.52, 0.4, 5.7], "O89": [6.63, 7.78, 0.38], "O90": [7.19, 2.75, 11.6], "Si91": [0.62, 1.9, 5.38], "Si92": [2.9, 9.1, 8.48], "Si93": [7.22, 2.29, 1.43], "Si94": [6.64, 4.35, 7.83], "Si95": [7.87, 3.77, 10.53], "Si96": [0.68, 8.25, 6.63], "Si97": [6.78, -0.47, 9.98], "Si98": [7.84, 6.48, 6.12], "Si99": [3.25, 9.93, 2.38], "Si100": [8.46, 10.24, 3.81], "Si101": [5.3, 4.27, 2.32], "Si102": [7.05, 6.28, 0.76], "Si103": [0.5, 1.01, 1.19], "Si104": [1.53, 5.15, 11.66], "Si105": [9.93, 8.52, 10.4], "Si106": [0.46, 3.54, 7.94], "Si107": [3.66, 5.65, 4.53], "Si108": [6.85, 10.77, 6.81], "Si109": [3.55, 0.76, 4.46], "Si110": [2.51, 3.01, 9.75], "Cl111": [2.95, 2.14, 6.78]}}, "gap_in_hse06_ev": 5.77, "gap_in_r2scan_ev": 4.46, "levels": [{"charges": "+1/0", "above_valence_edge_in_hse06_ev": 2.41, "below_conduction_edge_in_hse06_ev": 3.35, "above_valence_edge_in_r2scan_ev": 1.39, "notes_on_hse06": ["Here a carrier lies mainly on the film's atoms beyond the defect's first neighbours at charge +1 and 0, in a trap that the film has anyway or that the defect made."]}, {"charges": "0/−1", "above_valence_edge_in_hse06_ev": 1.41, "below_conduction_edge_in_hse06_ev": 4.36, "above_valence_edge_in_r2scan_ev": 0.71, "notes_on_hse06": ["Here a carrier lies mainly on the film's atoms beyond the defect's first neighbours at charge 0, in a trap that the film has anyway or that the defect made."]}, {"charges": "+1/−1", "above_valence_edge_in_hse06_ev": 1.91, "below_conduction_edge_in_hse06_ev": 3.86, "above_valence_edge_in_r2scan_ev": 1.05, "notes_on_hse06": ["Here a carrier lies mainly on the film's atoms beyond the defect's first neighbours at charge +1, in a trap that the film has anyway or that the defect made."]}], "states_in_hse06": [{"charge": "+1", "unpaired_electrons": 0, "carriers": "some trapped elsewhere in the film", "lowest_of_the_charges_tried_at_fermi_levels": "below 1.91 eV", "formation_energy_in_hse06_ev": -1.15, "formation_energy_in_r2scan_ev": -0.56, "correction_included_in_hse06_ev": 0.34, "bonds_of_the_added_Cl": "La at 2.86, La at 2.98, La at 3.00 Å", "new_bonds_between_anions": ["O34–O57 at 1.45 Å"], "trapped_pairs": [{"what": "two holes, in a new bond", "mainly_on": [{"atom": "O34", "from_the_added_atom_angstrom": 5.0, "bonds": "O at 1.45, La at 2.48, La at 2.50, La at 2.53 Å"}, {"atom": "O57", "from_the_added_atom_angstrom": 4.9, "bonds": "O at 1.45, La at 2.47, La at 2.63, La at 2.64 Å"}]}], "other_minima": [{"uncorrected_energy_over_this_in_hse06_ev": 0.45, "unpaired_electrons": 0}, {"uncorrected_energy_over_this_in_hse06_ev": 1.18, "unpaired_electrons": 0, "carriers": "on or beside the defect"}], "unpaired_electrons_tried_in_either_method": [0, 2], "starts": {"HSE06": 3, "r²SCAN": 39}, "largest_force_ev_per_angstrom": 0.016, "relaxed_positions_of_atoms_that_moved_over_0.15_angstrom": {"La3": [6.89, 10.02, 1.21], "La4": [5.13, 8.8, 4.38], "La8": [9.5, 7.43, 3.09], "La12": [3.28, 5.75, 8.13], "La14": [1.29, 6.92, 2.95], "La18": [10.48, 4.65, 5.52], "O22": [4.26, 5.46, 6.21], "O23": [6.29, 6.49, 4.95], "O25": [5.82, 3.16, 7.03], "O28": [4.76, 9.85, 2.36], "O32": [0.86, 2.55, 6.8], "O34": [8.83, 3.15, 4.44], "O38": [9.04, 10.66, 2.44], "O39": [4.91, 4.4, 3.88], "O40": [3.0, 10.55, 7.76], "O41": [2.1, 1.57, 4.81], "O42": [11.95, 2.66, 4.52], "O44": [1.12, 4.83, 1.6], "O45": [1.91, 1.92, 1.29], "O47": [2.2, 8.91, 2.31], "O49": [0.97, 5.03, 8.24], "O51": [-1.22, 5.76, 3.1], "O52": [11.38, 6.93, 7.36], "O53": [6.65, 3.13, 2.56], "O57": [9.19, 2.56, 5.72], "O62": [8.83, 2.13, 1.54], "O63": [8.96, 6.6, 5.34], "O69": [2.04, 8.01, 7.32], "O72": [0.78, 8.06, 4.93], "O76": [3.88, 6.83, 3.94], "O80": [6.15, 10.01, 5.82], "O82": [2.79, 10.9, 0.86], "O84": [7.6, 5.0, 6.81], "O86": [11.56, 8.22, 2.63], "Si98": [7.51, 6.47, 6.08], "Si99": [3.19, 10.16, 2.21], "Si107": [4.76, 5.78, 4.77], "Si108": [6.96, 10.8, 6.92], "Cl111": [1.48, 5.16, 5.2]}}, {"charge": "0", "unpaired_electrons": 1, "carriers": "some trapped elsewhere in the film", "formation_energy_in_hse06_ev": 1.26, "formation_energy_in_r2scan_ev": 0.83, "bonds_of_the_added_Cl": "La at 2.85, La at 3.01, La at 3.08 Å", "atoms_with_most_spin": [{"atom": "O34", "spin": 0.58, "from_the_added_atom_angstrom": 4.9, "bonds": "La at 2.35, La at 2.40, La at 2.73, La at 2.87 Å"}, {"atom": "O57", "spin": 0.41, "from_the_added_atom_angstrom": 4.9, "bonds": "La at 2.43, La at 2.43, La at 2.44, La at 2.69 Å"}], "other_minima": [{"uncorrected_energy_over_this_in_hse06_ev": 0.61, "unpaired_electrons": 1, "carriers": "on or beside the defect"}], "unpaired_electrons_tried_in_either_method": [1], "starts": {"HSE06": 4, "r²SCAN": 39}, "largest_force_ev_per_angstrom": 0.035, "relaxed_positions_of_atoms_that_moved_over_0.15_angstrom": {"La2": [6.89, 2.13, 5.15], "La3": [6.88, 10.04, 1.19], "La4": [5.12, 8.84, 4.38], "La7": [9.28, 1.54, 8.12], "La8": [9.52, 7.45, 3.07], "La10": [10.26, 4.11, 1.47], "La18": [10.39, 4.52, 5.43], "O22": [4.29, 5.46, 6.19], "O23": [6.29, 6.53, 4.93], "O25": [5.82, 3.16, 7.04], "O28": [4.76, 9.82, 2.32], "O32": [0.88, 2.59, 6.81], "O34": [9.05, 3.29, 3.94], "O36": [6.5, 10.14, 8.33], "O39": [4.93, 4.42, 3.85], "O40": [3.05, 10.56, 7.72], "O41": [2.19, 1.55, 4.9], "O42": [12.04, 2.62, 4.5], "O44": [1.18, 4.84, 1.63], "O45": [1.89, 1.94, 1.25], "O46": [6.41, 0.83, 1.21], "O47": [2.19, 8.92, 2.32], "O49": [1.0, 5.06, 8.27], "O50": [8.63, 10.79, 7.0], "O51": [-1.15, 5.83, 3.06], "O52": [11.41, 6.99, 7.46], "O53": [6.63, 3.12, 2.49], "O57": [9.2, 2.44, 5.87], "O60": [4.7, 0.91, 5.57], "O62": [8.78, 2.06, 1.39], "O63": [8.97, 6.59, 5.31], "O66": [7.53, 3.56, 8.95], "O72": [0.77, 8.06, 4.96], "O74": [10.79, 3.58, 8.04], "O76": [3.89, 6.87, 3.94], "O80": [6.25, 9.95, 5.82], "O82": [2.79, 10.9, 0.85], "O83": [11.97, 4.69, 11.42], "O84": [7.58, 4.98, 6.73], "O86": [11.57, 8.26, 2.63], "O88": [11.66, 0.35, 5.67], "O90": [7.1, 2.79, 11.49], "Si93": [7.2, 2.21, 1.23], "Si98": [7.53, 6.48, 6.05], "Si99": [3.2, 10.15, 2.2], "Si107": [4.78, 5.8, 4.74], "Si108": [7.01, 10.8, 6.91], "Cl111": [1.47, 5.17, 5.21]}}, {"charge": "−1", "unpaired_electrons": 0, "lowest_of_the_charges_tried_at_fermi_levels": "above 1.91 eV", "formation_energy_in_hse06_ev": 2.67, "formation_energy_in_r2scan_ev": 1.54, "correction_included_in_hse06_ev": -0.07, "bonds_of_the_added_Cl": "La at 2.85, La at 3.02, La at 3.14 Å", "unpaired_electrons_tried_in_either_method": [0], "starts": {"HSE06": 1, "r²SCAN": 22}, "largest_force_ev_per_angstrom": 0.04, "relaxed_positions_of_atoms_that_moved_over_0.15_angstrom": {"La2": [6.9, 2.09, 5.22], "La3": [6.93, 10.07, 1.2], "La4": [5.14, 8.83, 4.34], "La8": [9.6, 7.5, 3.04], "La10": [10.24, 4.13, 1.48], "La11": [0.2, 10.26, 4.02], "La18": [10.34, 4.45, 5.3], "La20": [4.08, 1.37, 0.47], "O22": [4.29, 5.44, 6.2], "O23": [6.29, 6.56, 4.95], "O25": [5.82, 3.15, 7.07], "O28": [4.82, 9.87, 2.31], "O29": [12.37, -0.08, 2.86], "O32": [0.92, 2.58, 6.83], "O34": [9.53, 3.41, 3.52], "O36": [6.5, 10.1, 8.37], "O37": [7.46, 7.62, 7.17], "O38": [9.07, 10.64, 2.42], "O39": [4.99, 4.4, 3.89], "O40": [3.09, 10.57, 7.73], "O41": [2.17, 1.45, 4.94], "O42": [12.1, 2.6, 4.53], "O44": [1.25, 4.85, 1.63], "O45": [1.9, 1.98, 1.25], "O46": [6.35, 0.84, 1.23], "O47": [2.31, 8.87, 2.27], "O49": [1.02, 5.05, 8.26], "O51": [-1.02, 6.02, 3.04], "O52": [11.46, 7.05, 7.48], "O53": [6.7, 3.12, 2.5], "O57": [9.03, 2.46, 5.94], "O60": [4.69, 0.88, 5.6], "O62": [8.76, 1.95, 1.32], "O63": [8.96, 6.57, 5.27], "O66": [7.53, 3.59, 8.96], "O72": [0.82, 8.13, 4.96], "O74": [10.81, 3.56, 8.05], "O76": [3.91, 6.84, 3.95], "O80": [6.19, 9.93, 5.86], "O82": [2.81, 10.92, 0.86], "O83": [12.03, 4.72, 11.4], "O84": [7.55, 5.0, 6.72], "O86": [11.63, 8.38, 2.61], "Si93": [7.2, 2.19, 1.22], "Si98": [7.55, 6.49, 6.04], "Si99": [3.25, 10.15, 2.19], "Si101": [5.48, 4.22, 2.32], "Si107": [4.8, 5.79, 4.76], "Si108": [6.98, 10.76, 6.94], "Cl111": [1.47, 5.19, 5.22]}}]}